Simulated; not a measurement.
{"property": "capture of carriers at a defect's level", "host": "monoclinic HfO₂", "formula": "HfO2", "space_group": "P2_1/c", "defect": "an interstitial Rh", "symbol": "Rh_i", "level": "(+3/+2)", "series": ["Capture at the levels of Rh_i in monoclinic HfO₂", "Capture at the (+3/+2) level of Rh_i in monoclinic HfO₂, alone and with a neighbouring defect", "Capture at the (+3/+2) level of interstitials in monoclinic HfO₂", "Capture at the (+3/+2) level of interstitial Rh, in several hosts"], "method": "Every value is calculated by DFT, and not measured, in our plane-wave PAW DFT code. Each is under its method's name: the screened hybrid HSE06; DD-r²SCAN, which is r²SCAN with a share of 1/ε∞ = 0.22 of unscreened exact exchange; the middle-range hybrid HISS; or plain r²SCAN, whose gap is too narrow. The cell has 144 sites, on r²SCAN's lattice, with one mean-value k-point and smooth cutoffs centred on 510 eV (HSE06 and HISS) and 540 eV (DD-r²SCAN and r²SCAN). Each charge's start came from a search of many sites, shapes and spins in r²SCAN and HSE06. HSE06 relaxed those starts. To find two states that a downhill path joins, one charge's structure is then given the other charge and relaxed. Each method relaxed both states at those spins, and followed each along the line through the minima, with closed shells kept unpolarised. Lower electronic states were searched for at both minima's structures, and not at the other points. The points take a looser SCF tolerance than the default, which moved a test's energy by under 0.2 meV. Where the carrier leaves its orbital on the defect, the difference of the two curves is extended as a straight line. Levels have Kumagai and Oba's correction (Phys. Rev. B 89, 195205), and count from that method's own band edges. The ions beyond the cell are added, as a second vibration that a point charge displaces, to the relaxation energies, Huang–Rhys factors, light, barriers and cross-sections. Cross-sections follow Alkauskas, Yan and Van de Walle (Phys. Rev. B 90, 075202), on each method's anharmonic curves. All take HSE06's electron–phonon coupling with the bands within 26 meV of the edge, uncorrected for the cell's charge, and a point charge's Sommerfeld factor at HSE06's harmonic mean mass. That analysis is by our own code. There is no spin–orbit coupling, dispersion term, vibrational entropy or narrowing of the gap by vibrations.", "lab_check": {"result": "This kind missed most of the marks that were set before it was compared with measurements. Only its levels passed. The figures are HSE06's, mostly for Si, Ge and GaN, and no gate oxide or silicon nitride was checked.", "levels": "Passed in HSE06 and DD-r²SCAN, and missed in the other two. 55 of 57 were found, and missed by 0.13 eV on average (10% of the gap), and by up to 0.67. DD-r²SCAN's missed by 0.13, HISS's by 0.18 and r²SCAN's by 0.28. Differences within a host missed by 0.14 eV, which is 90% of their mean size, though those over 0.2 eV had the right sign in 93% of pairs. The only three in oxides (Ga₂O₃ and ZnO) were all about 0.4 eV too shallow (34 to 71% of their depth). HSE06's gaps of GaN and AlN are 8% too narrow, and the other hybrids' 5 to 16% too wide. Oxides' gaps may be further off.", "relaxation_energies": "Missed. 20 were too large by 0.17 eV on average (53% of the measured mean), as an offset and not a factor, and the other hybrids' were larger still. In GaN about 0.07 eV of that comes from how the measured ones are defined. Changes within a host were good to 28%, and those over 0.1 eV had the right sign in 96% of pairs. Ten phonon energies were 37% too low, largely as they leave out the ions beyond the cell.", "light": "Missed. All 16 energies were too low, by 0.45 eV on average (17%; DD-r²SCAN's missed by 12% and HISS's by 11%) and by up to 1.3 in ZnO, though changes over 0.2 eV within a host all had the right sign. Ten widths in GaN were within 11% on average, but their order was unreliable.", "cross_sections": "Missed badly. 30 of 44 got a value. The 16 that release under three times their relaxation energy were off by a median factor of 10, and by up to 10⁵. The other 14 were off by a median factor of about 6,000, and by up to 10¹⁰ or more, nearly all too low, as were all 7 at attractive centres.", "barriers": "Missed. The cross-sections' own had a value for only 11, which missed by 0.02 eV on average, or as much as their size. Of the 16 classical barriers on the curves, 8 were under 0.1 eV, and the rest were 0.12 to 2.3 eV. So a high barrier or a small cross-section here doesn't show that the real capture is slow."}, "known_error": "A random sample, of 69 levels of 25 defects, was repeated in HSE06 in a cell about twice as large, at one k-point. In gaps over 2 eV the levels moved by 0.3% of the gap on average, the relaxation energies by 1.5% of their mean and the barriers by 5% of theirs. In narrower gaps those were 1.3%, 7% and 27%, the last mostly in a few cases. Cross-sections typically moved under twofold, but at worst by over 10⁵ (in Ge). By the later, fuller set of those repeats, about one in nine distances between the minima, and one in seven Huang–Rhys factors, moved by 10% or more. Searching 26 crossings in all coordinates changed their barriers by about 20% of their mean, and lowered 5 by over 0.1 eV. In a small cell, VASP's HSE06 repeated 172 sums of the two relaxation energies to 0.3% of their mean in the wider gaps, and to 0.5% in the narrower. In one more it ended in another electronic state, and was 55% higher. A barrier that rests on an extended curve is rough. Searching 47 defects again, with three times the random moves, found a state that was over 0.1 eV lower at 5 of their 154 stable charges (3%), all in oxides.", "definitions": "Q is the mass-weighted distance along the straight line from the higher charge's minimum (x = 0) to the lower's (x = 1). A charge's relaxation energy is its energy at the other's structure above its own minimum. Its phonon energy is from the cell's curvature along Q about that minimum, and its Huang–Rhys factor counts the phonons in its relaxation. A barrier on the curves is the least classical energy at which the two states meet, with the carrier at its band's edge. Tunnelling or a crossing off the line can make a real activation energy far lower, and a repulsive centre's field adds to it. Marcus's is (released − λ)²/4λ, for the mean relaxation energy λ, where the two are within twofold. A capture is inverted if it releases more than the final charge's relaxation energy. Light's energies are vertical ones, between the level and that band's edge. They're given where they lie in the gap and both charges keep the carrier on the defect, and don't show that it glows. A width is at half height, for a Gaussian. It takes one vibration along the line for all those in the cell, and so is narrower than they would give wherever soft and stiff ones both take part. A cross-section is for direct capture by many phonons alone, into one final structure, and is the coefficient over √(3kT/m), with the density-of-states mass. It leaves out capture through excited or hydrogen-like states, other vibrations, Auger capture and light, so a real one can be far larger. The carrier is taken to be in its band, though many oxides trap holes by themselves. A host's atom between the sites, with an empty site beside it, has sometimes just swung aside by about 1 Å, with its bonds whole. A small v is a vacancy.", "notes_with_values_in_HSE06_unless_they_name_another_method": ["In this host HSE06 traps a hole with no defect, about 0.11 eV from its band's edge. So a defect binds one only by as much as its level is deeper than that.", "Some of these results are doubtful; see the notes after them."], "band_gap_eV": {"HSE06": 5.72, "DD-r²SCAN": 6.58, "HISS": 6.58, "r²SCAN": 4.59}, "level_above_valence_band_eV": {"HSE06": 1.35, "DD-r²SCAN": 1.63, "HISS": 1.74, "r²SCAN": 0.68}, "distance_between_the_minima_u½Å": {"HSE06": 4.15, "DD-r²SCAN": 4.17, "HISS": 4.24, "r²SCAN": 3.92}, "longest_move_of_an_atom_Å": {"HSE06": 0.49, "DD-r²SCAN": 0.49, "HISS": 0.5, "r²SCAN": 0.46}, "part_of_each_relaxation_energy_from_ions_beyond_the_cell_eV": 0.28, "states": [{"charge": 3, "net_spin_μB": 0, "structure_in_HSE06": "One Rh lies between the sites, with 6 O at 1.99 to 2.13 Å and 2 Hf at 2.59 Å.", "relaxation_energy_eV": {"HSE06": 1.66, "DD-r²SCAN": 1.7, "HISS": 1.85, "r²SCAN": 1.33}, "phonon_energy_meV": {"HSE06": 34, "DD-r²SCAN": 35, "HISS": 36, "r²SCAN": 32}, "Huang_Rhys_factor": {"HSE06": 43.0, "DD-r²SCAN": 44.0, "HISS": 47.0, "r²SCAN": 36.0}}, {"charge": 2, "net_spin_μB": 1, "structure_in_HSE06": "One Rh lies between the sites, with 4 O at 2.00 to 2.01 Å and 2 Hf at 2.57 Å.", "relaxation_energy_eV": {"HSE06": 2.22, "DD-r²SCAN": 2.29, "HISS": 2.43, "r²SCAN": 1.99}, "phonon_energy_meV": {"HSE06": 36, "DD-r²SCAN": 36, "HISS": 37, "r²SCAN": 35}, "Huang_Rhys_factor": {"HSE06": 57.0, "DD-r²SCAN": 59.0, "HISS": 61.0, "r²SCAN": 52.0}}], "electron_capture": {"reaction": "Rh_i(+3) + e⁻ → Rh_i(+2)", "centre": "attractive", "energy_released_eV": {"HSE06": 4.37, "DD-r²SCAN": 4.95, "HISS": 4.83, "r²SCAN": 3.91}, "barrier_rests_on_an_extended_curve_in": "HSE06, DD-r²SCAN, HISS and r²SCAN", "Marcus's_barrier_eV": {"HSE06": 0.76, "DD-r²SCAN": 1.09, "HISS": 0.85, "r²SCAN": 0.76}, "emitted_light_eV": {"HSE06": 2.15, "DD-r²SCAN": 2.65, "HISS": 2.41, "r²SCAN": 1.92}, "its_width_at_0_K_eV": {"HSE06": 0.66, "DD-r²SCAN": 0.68, "HISS": 0.7, "r²SCAN": 0.63}, "doubts_on_the_cross_section": "The coupling along the line is very weak, as it is where symmetry forbids it, so other vibrations, or a band just past the edge, may carry the capture. An attractive centre often captures much faster through its hydrogen-like states.", "direct_multiphonon_cross_section_at_300_K_cm²": {"HSE06": "under 1e-24", "DD-r²SCAN": "under 1e-24", "HISS": "under 1e-24", "r²SCAN": "under 1e-24"}, "in_HSE06": {"coupling_eV_per_u½Å": 0.0, "coupling_taken_at": "Rh_i(+2)", "Sommerfeld_factor_at_300_K": 31.0}}, "hole_capture": {"reaction": "Rh_i(+2) + h⁺ → Rh_i(+3)", "centre": "repulsive", "energy_released_eV": {"HSE06": 1.35, "DD-r²SCAN": 1.63, "HISS": 1.74, "r²SCAN": 0.68}, "barrier_on_the_curves_eV": {"HSE06": 0.03, "DD-r²SCAN": 0.0, "HISS": 0.0}, "Marcus's_barrier_eV": {"HSE06": 0.04, "DD-r²SCAN": 0.02, "HISS": 0.02, "r²SCAN": 0.15}, "absorbed_light_that_frees_the_carrier_eV": {"HSE06": 3.57, "DD-r²SCAN": 3.93, "HISS": 4.17, "r²SCAN": 2.67}, "doubts_on_the_cross_section": "With the coupling at Rh_i(+2) instead, HSE06 gives 1.4e-20 cm². A point charge overstates the repulsion of so heavy or weakly screened a carrier.", "direct_multiphonon_cross_section_at_300_K_cm²": {"HSE06": 2.8e-22, "DD-r²SCAN": 6.4e-22, "HISS": 6e-22, "r²SCAN": 4.3e-24}, "its_range_among_the_hybrids_in_decades": 0.4, "in_HSE06": {"coupling_eV_per_u½Å": 0.0012, "coupling_taken_at": "Rh_i(+3)", "Sommerfeld_factor_at_300_K": 6.9e-06, "coefficient_at_300_K_cm³_per_s": 1.9e-15, "cross_section_cm²": {"150 K": 7.4e-24, "450 K": 1.5e-21}, "its_activation_energy_near_300_K_eV": 0.12}}, "agreement_between_methods": {"the_level_lies": {"in the gap's lower half": "HSE06, DD-r²SCAN, HISS and r²SCAN"}, "the_lower_barrier_on_the_curves_is": {"the hole's": "HSE06, DD-r²SCAN, HISS and r²SCAN"}, "the_electron's_capture_is": {"inverted": "HSE06, DD-r²SCAN, HISS and r²SCAN"}, "the_hole's_capture_is": {"not inverted": "HSE06, DD-r²SCAN, HISS and r²SCAN"}, "range_of_λ_among_the_hybrids_as_percent_of_its_mean": 10}, "atoms_in_HSE06": {"orbital_that_takes_the_carrier": "By Löwdin's projections at x = 0.4 and one k-point, which can make like atoms differ, it has 59% on Rh1 (mostly d), 12% on O5 (mostly p) and 12% on O6 (mostly p), and 1% on the half of the atoms that is furthest from the defect.", "bonds_and_near_distances_that_change_most_Å_from_+3_to_+2": ["Hf4–O5 2.772 → 2.211", "Hf3–O6 2.771 → 2.211", "O5–Rh1 2.134 → 2.607", "O6–Rh1 2.135 → 2.607", "O7–Hf6 2.163 → 2.065", "O8–Hf5 2.163 → 2.065"], "columns": "atom | place at x = 0, in Å from the defect's middle | move to x = 1, in Å | moments at x = 0 and 1, in μB | Bader charges likewise", "nearest_atoms": ["Rh1 | 0.00 0.00 0.00 | 0.00 0.00 0.00 | 0.00 0.78 | 1.23 0.91", "O3 | 0.56 -1.72 -0.86 | -0.04 -0.01 0.00 | 0.00 0.01 | -1.25 -1.27", "O4 | -0.56 1.72 0.86 | 0.04 0.01 0.00 | 0.00 0.01 | -1.25 -1.27", "O5 | -1.88 -1.01 0.01 | -0.41 -0.23 0.13 | 0.00 0.07 | -1.29 -1.39", "O6 | 1.88 1.01 -0.01 | 0.41 0.23 -0.13 | 0.00 0.07 | -1.29 -1.39", "Hf1 | 1.89 -0.26 -1.75 | 0.01 0.04 0.04 | 0.00 0.01 | 2.71 2.70", "Hf2 | -1.89 0.26 1.75 | -0.01 -0.04 -0.04 | 0.00 0.01 | 2.71 2.70", "Hf3 | 3.97 2.44 -1.14 | -0.06 -0.04 0.04 | 0.00 0.01 | 2.76 2.77", "Hf4 | -3.97 -2.44 1.14 | 0.06 0.04 -0.04 | 0.00 0.01 | 2.76 2.77", "O7 | -4.48 -1.72 -0.74 | -0.12 -0.01 -0.06 | 0.00 0.00 | -1.37 -1.36", "O8 | 4.48 1.72 0.74 | 0.12 0.01 0.06 | 0.00 0.00 | -1.37 -1.36", "Hf5 | 6.34 2.78 1.08 | 0.01 0.02 0.00 | 0.00 0.00 | 2.79 2.78", "Hf6 | -6.34 -2.78 -1.08 | -0.01 -0.02 0.00 | 0.00 0.00 | 2.79 2.78"]}, "curves_in_HSE06": {"columns": "x | Q in u½Å | the cell's energy in eV above its own minimum, of Rh_i(+3) | of Rh_i(+2). Brackets mark a point that the curve leaves out, as one charge's electrons are changing their state there or before it, and a dash one that wasn't obtained.", "points": ["-0.77 | -3.19 | 2.659 | –", "-0.61 | -2.53 | 1.452 | –", "-0.44 | -1.81 | 0.645 | (4.146)", "-0.27 | -1.12 | 0.215 | 3.199", "0.00 | 0.00 | 0.000 | 1.935", "0.20 | 0.83 | 0.083 | 1.243", "0.40 | 1.66 | 0.290 | 0.720", "0.60 | 2.49 | 0.581 | 0.338", "0.80 | 3.32 | 0.940 | 0.092", "1.00 | 4.15 | 1.376 | 0.000", "1.25 | 5.20 | (2.009) | 0.197", "1.43 | 5.93 | (2.639) | 0.649", "1.60 | 6.63 | – | 1.450", "1.76 | 7.29 | – | 2.681"]}, "host_crystal": {"primitive_cell_Å": ["5.1136 0.0000 -0.0068", "0.0000 5.1816 0.0000", "-0.8647 0.0000 5.2237"], "supercell_matrix": [[-1, 2, -1], [1, 2, 1], [2, -1, -1]], "nearest_image_Å": 12.4, "means_over_directions_in_r²SCAN": {"optical_permittivity": 4.55, "static_permittivity": 17.6, "mean_longitudinal_optical_phonon_meV": 83}, "masses_of_one_band_and_valley_in_HSE06": {"electron": {"density_of_states": 1.6, "harmonic_mean": 1.3}, "hole": {"density_of_states": 3.1, "harmonic_mean": 2.7}}}, "notes_on_the_results": {"notes_with_values_in_HSE06_unless_they_name_another_method": ["At the other charge's structure Rh_i(+3) has a lower electronic state than the one whose values are given: by 0.39 eV in HSE06 (net spin 2 μB), 0.52 eV in DD-r²SCAN (net spin 2 μB), 0.47 eV in HISS (net spin 2 μB) and 0.37 eV in r²SCAN (net spin 2 μB).", "In HISS the charge correction of Rh_i(+3) is large or fits poorly, so the level is less sure."]}, "run_times": ["HSE06 relaxation and search for lower electronic states in our DFT code, 3 runs (145 atoms): 35 to 42 s each on one H100.", "HSE06 in our DFT code: both charges' relaxations, the points of both curves, and the searches for lower electronic states (145 atoms): 306 s on one H100.", "HSE06 relaxation of the perfect supercell, and band edges in the primitive cell, in our DFT code (144 atoms): 19 s on one H200.", "HSE06 electron–phonon couplings with the band edges in our DFT code (145 atoms): 176 s on one H100.", "DD-r²SCAN in our DFT code: both charges' relaxations, the points of both curves, and the searches for lower electronic states (145 atoms): 355 s on one H100.", "DD-r²SCAN relaxation of the perfect supercell, and band edges in the primitive cell, in our DFT code (144 atoms): 17 s on one H200.", "HISS in our DFT code: both charges' relaxations, the points of both curves, and the searches for lower electronic states (145 atoms): 362 s on one H100.", "HISS relaxation of the perfect supercell, and band edges in the primitive cell, in our DFT code (144 atoms): 49 s on one H200.", "r²SCAN in our DFT code: both charges' relaxations, the points of both curves, and the searches for lower electronic states (145 atoms): 2,328 s on 32 vCPUs (Intel Xeon).", "r²SCAN relaxation of the perfect supercell, and band edges in the primitive cell, in our DFT code (144 atoms): 20 s on 32 vCPUs (AMD EPYC)."]}